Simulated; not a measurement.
{"title": "A matched pair for the selective deposition of Ru: Ru(tmm)(CO)₃, with Si(nPr)(OMe)₃ as the inhibitor, on TiSi₂(001) and on SiO₂", "precursor": "Ru(tmm)(CO)₃ [tricarbonyl(trimethylenemethane)ruthenium]", "inhibitor": "Si(nPr)(OMe)₃ [trimethoxy(propyl)silane]", "co-reactant": "H₂ [hydrogen]", "series": ["Selective deposition: Ru(tmm)(CO)₃ [tricarbonyl(trimethylenemethane)ruthenium], after Si(nPr)(OMe)₃ [trimethoxy(propyl)silane], on two surfaces. The first is each member in turn, and the second is amorphous SiO₂ with 4.1 OH per nm²", "Selective deposition: Ru(tmm)(CO)₃ [tricarbonyl(trimethylenemethane)ruthenium], after each inhibitor, on two surfaces. The first is bare C54-TiSi₂(001), and the second is amorphous SiO₂ with 4.1 OH per nm²"], "method": "Plane-wave PAW DFT, on periodic slabs. Learned potentials quenched any glass and proposed the poses and paths, and r²SCAN+rVV10 refined the lowest, so it gives the structures, bond lengths and charges. The other functionals' energies are single points on those structures, with hybrids only where the slab has a gap. A lower pose or path may exist, and only a few sorts of first reaction were searched. On a layer those were up to three sorts at what is left of the surface, and one attack on the inhibitor.", "known_errors": "Such calculations failed our test of whether they predict a measured selectivity. A kinetic rule, which we fixed beforehand, turned their energies into a call of growth on one surface, on the other, or with no selectivity. It was right for 22 of 50 published cases (44%), where always saying “no selectivity” is right for 25. Of the 25 selective cases it got 6 and had 3 backwards, and it called 9 of the other 25 selective. Where all the functionals agreed it was right for 19 of 38. On 24 further cases it got 11, as does that same guess. This tests the slabs, the energies and that rule together, and says nothing of any one energy's accuracy. The simpler comparisons of rates that are given here weren't tested themselves, and neither they nor the methods' agreement should be read as a forecast of whether or where a film grows. Each surface is one small, ideal patch, which is taken to stay as it is. A rate is that of the most reactive site that was found, however scarce, so a face with few such sites can seem as reactive as one with many. Steps, grain boundaries, dirt, later reactions, the precursor's decomposition in the gas and the growth of nuclei are left out, so a ratio of first steps' rates isn't a film's selectivity. This method's transition states missed our check against measurements: r²SCAN+rVV10 put 18 of 19, mostly of small molecules on silicon and metals, lower against the gas than experiments do, and was off by 0.38 eV on average (76% of their mean size, or 3.7 decades in a rate at 250 °C), and rev-vdW-DF2 by 0.30 eV (59%). A second check judged r²SCAN+rVV10's mean errors by pass marks that we fixed beforehand. Its measurements are mostly of small molecules, and its desorptions mostly of weakly bound ones, near 200 K. The 55 free-energy barriers to desorption from metals were 22% off, mostly too high, which passes, but is no better than guessing one value for all (rev-vdW-DF2 was 30% off, mostly too low, and misses). Without Au and Ag r²SCAN+rVV10's error is 32%, which would miss. The 31 on bare oxides and graphite were 18% off, which passes (rev-vdW-DF2 was 29% off, and misses). The 20 prefactors of desorption were 1.5 decades off, mostly too high, which only just passes, but is no better than guessing one value for all. The 16 free-energy barriers to a first reaction on metals were 26% off, mostly too low, which misses (rev-vdW-DF2 was 26% off, mostly too low, and misses). The 14 free-energy barriers to a layer's decomposition on metals were 51% off, mostly too high, which misses, and is no better than guessing one value for all (rev-vdW-DF2 was 50% off, and misses). The worst was four times too high, in a perfect layer that left its fragments no free site, and 3 more layers gave no value. The 10 chances that a precursor reacts at a collision were 4.2 decades off, too high in 8, which misses, and is no better than guessing one value for all (rev-vdW-DF2 was 4.0 decades off, too high in 8, and misses). About half of those references are our estimates from the dose that saturates a face, whereas the calculation is for its best site. The 12 chances that H₂ or CH₄ reacts at a collision with a metal were 1.6 decades off, too high in 12, which passes (rev-vdW-DF2 was 1.0 decades off, too high in 10, and passes). The 43 full layers' densities were 27% off, which misses. On metals the outcome was right for 42 of 43 molecules that react on heating, and 18 of 27 that leave whole, which misses. Another 5 of its slowest cases hadn't ended. No rate was checked for a precursor of Mo, Ru or Hf, on a native oxide, or for any precursor on a layer. The TiSi₂(001) slab isn't in its lowest form. The values here count from the slab as it was prepared, unless they say otherwise. We didn't test whether a state has taken a lower form. The SiO₂ slab isn't in its lowest form. The values here count from the slab as it was prepared, unless they say otherwise.", "definitions": "Energies are electronic ones, in eV, with no zero-point term. A binding energy, a top and a reaction energy count from the surface and the molecule apart, and are negative where they lie lower. A reaction's top is its highest saddle, or what stands in for one, and its products may lie higher still. Its barrier is that top above the whole molecule's bound state, as it's given. No barrier was searched between that state and the gas or a path's start, so the desorption barrier is taken as the binding's size. A reaction's values are those of the site where its path was followed, and its product may lie lower at another. A table of the fastest reaction's rates takes each method's own fastest at each temperature. But on a layer each reaction's way in from the gas was followed too, and gives the top where it's the harder step. A layer's loss counts from the intact layer, with any co-reactant apart. It's that of one of the better-held molecules, so a weaker one may go sooner, and the last ones later. A method that has no value for it is given r²SCAN+rVV10's in the fates. Those and the uptakes are a freshly dosed layer's, before any co-reactant. A star marks what is bound to the surface, and ·H a molecule or ligand that has taken up a hydrogen.", "rates": {"about": "Rates are by transition-state theory, from each named method's energies on r²SCAN+rVV10's structures, with a value for each temperature. The spread is the range of the methods' logarithms. rev-vdW-DF2 and optB88-vdW are close kin, so their agreement shows little. Gases are ideal, with their translation, rigid rotation, symmetry number and spin. Calculated vibrations are r²SCAN+rVV10's harmonic ones, of the whole molecule and of the surface's light atoms that it engages. A small imaginary one counts as real, and any under 50 cm⁻¹ is raised to that. Estimated vibrations come from a rule of ours, which turns a gas's rigid motions into soft vibrations and is fitted to calculated ones, so their prefactors are only typical ones. On 919 calculated states, most of them outside that fit, it misses the free energy's thermal part by 12% on average (about 13-fold in a rate at 280 °C), and by far more with bulky ligands, so it's shifted to match a like calculated state where there is one. For a bulky precursor that is bonded or reacting on an insulator's layer, that shift instead comes from fits of ours to how tightly its structure is held, made on about 4,000 calculated states. With each face left out in turn, they miss those states' thermal part by 5% on average (about threefold in a rate at 250 °C). They're less sure in the most crowded states, and at a top that is no saddle. On a conductor's layer the same fits are used, and are less sure, since they were made on insulators. They're corrected there by half of their mean miss on the clean face, for that precursor or else for others. Every site is taken to cover 0.2 nm², to match the calculated one, to ignore its neighbours and to trap each molecule that strikes it while it's empty. Desorption follows from that by detailed balance. “At once” marks a constant over kT/h, about 10¹³ s⁻¹, where this theory fails and no spread is given. A reaction's rate is how fast an unreacted site is converted for good, if that were its only reaction. A product can fall back until its by-product leaves, or until a further step uses it up, which is assumed to take a second. Only the time that a site spends unreacted is counted, so a rate can exceed that step's. A layer's group that leaves as a molecule counts as lost only once it's in the gas. An H atom that splits off an arriving molecule on a metal is assumed not to return. The rate includes the wait for a molecule, so it can't exceed the collisions, and methods that all reach that limit may still differ on the barrier. Tunnelling, other conformers and a weakly bound molecule's free gliding are left out, so the spread isn't the whole error. These are single steps on an ideal face, and not rates of growth.", "celsius": [150, 250, 350], "pressures_Pa": {"precursor": 10, "inhibitor": 100, "co-reactant": 100}}, "surfaces": {"TiSi₂(001)": {"is": "bare C54-TiSi₂(001)", "note": "This four-layer slab takes a slight (2×1) distortion, which is calculated and not a measured one.", "work_function_eV": {"r²SCAN+rVV10": 3.84}}, "SiO₂": {"is": "amorphous SiO₂ with 4.1 OH per nm²", "note": "This is one patch of 1.5 nm² of one glass, whose sites differ from each other and from other patches'. It has strained small rings, and hollows about 5 Å deep.", "its_form_here": "These are the values of another form of the surface, 0.02 eV below the prepared one in r²SCAN+rVV10, to which it relaxed once a molecule was taken off.", "slab's_band_edges_from_the_vacuum_eV": {"r²SCAN+rVV10": {"highest_filled": -7.92, "lowest_empty": -1.73}, "HSE06-D3(BJ)": {"highest_filled": -8.86, "lowest_empty": -1.55}}}}, "precursor_on_the_clean_surfaces": {"TiSi₂(001)": {"cell": "1.57 nm², 96 atoms before the gas, 3×3 k-points and 540 eV", "whole_molecule": {"held_by": "2 bonds between its O and the face's Ti, 4 bonds between its C and the face's Si, 1 bond between its Ru and the face's Si and 3 bonds between its C and the face's Ti", "shortest_distances_Å": {"its O to the face's Ti": 1.9, "its C to the face's Si": 1.9, "its Ru to the face's Si": 2.44}, "its_most_stretched_bond": "C–O, by 20%", "bader_charge_of_the_bound_molecule_e": -3.59, "binding_energy_eV": {"r²SCAN+rVV10": -2.98, "rev-vdW-DF2": -2.72, "optB88-vdW": -2.64, "spread": "0.34 eV (11%)"}, "vibrations": "calculated", "desorption": {"log10_rate_constant_per_second": {"r²SCAN+rVV10": [-14.8, -8.0, -3.4], "rev-vdW-DF2": [-11.7, -5.5], "optB88-vdW": [-10.8, -4.7, -0.6]}}}, "fastest_reaction_by_r²SCAN+rVV10_at_250_C": {"equation": "Ru(tmm)(CO)₃ → Ru(CO)₃* + tmm*", "doubts": ["Some of these results are doubtful; see the notes after them."], "sort": "scission of its Ru–tmm bond", "lengths_at_its_top_Å": {"Ru–C, parting": 2.78}, "bader_charge_of_the_gas's_atoms_at_its_end_e": -2.51, "reaction_energy_eV": {"r²SCAN+rVV10": -4.21, "rev-vdW-DF2": -3.87, "optB88-vdW": -3.89, "spread": "0.34 eV (8%)"}, "vibrations": "calculated and estimated", "notes_on_the_results": {"doubts": ["A constrained structure stands in for its transition state, so its rate is rough."]}}, "other_reactions": [{"equation": "Ru(tmm)(CO)₃ → Ru(tmm)(CO)₂* + CO*, with further changes of bonds", "doubts": ["Some of these results are doubtful; see the notes after them."], "r²SCAN+rVV10": {"reaction_energy_eV": -3.96}, "notes_on_the_results": {"doubts": ["Bonds other than its own changed too, and the energies include that.", "Its reaction energy is that of a lower form of the product, to which no way was calculated."]}}]}, "SiO₂": {"cell": "1.45 nm², 101 atoms before the gas, 1×1 k-points and 540 eV", "whole_molecule": {"held_by": "1 hydrogen bond between its O and the face's H", "shortest_distances_Å": {"its O to the face's H": 2.04}, "bader_charge_of_the_bound_molecule_e": 0.04, "binding_energy_eV": {"r²SCAN+rVV10": -0.86, "rev-vdW-DF2": -0.73, "optB88-vdW": -1.06, "HSE06-D3(BJ)": -0.93, "ωB97M-V": -0.89, "spread": "0.33 eV (38%)"}, "vibrations": "calculated", "desorption": {"log10_rate_constant_per_second": {"r²SCAN+rVV10": [8.8, 10.5, 11.6], "rev-vdW-DF2": [10.3, 11.7, 12.7], "optB88-vdW": [6.3, 8.5, 9.9], "HSE06-D3(BJ)": [7.9, 9.8, 11.0], "ωB97M-V": [8.4, 10.2, 11.4], "spread": [4.0, 3.2, 2.8]}}}, "fastest_reaction_by_r²SCAN+rVV10_at_250_C": {"equation": "O–H* + Ru(tmm)(CO)₃ → O–Ru(CO)₃(tmm·H)*", "doubts": ["Some of these results are doubtful; see the notes after them."], "sort": "addition of the face's O–H to its tmm ligand and its Ru", "lengths_at_its_top_Å": {"O–H, parting": 1.51, "Ru–O, forming": 3.41}, "bader_charge_of_the_gas's_atoms_at_its_end_e": 0.73, "reaction_energy_eV": {"r²SCAN+rVV10": -1.23, "rev-vdW-DF2": -1.05, "optB88-vdW": -1.39, "HSE06-D3(BJ)": -1.19, "ωB97M-V": -1.33, "spread": "0.34 eV (28%)"}, "vibrations": "calculated", "notes_on_the_results": {"doubts": ["By r²SCAN+rVV10 at 250 °C its product mostly falls back, so its rate rests on the assumed further step, and would be higher if that is quicker.", "Its reaction energy is that of a lower form of the product, to which no way was calculated."]}}, "other_reactions": [{"equation": "Ru(tmm)(CO)₃ → Ru(tmm)(CO)₂* + CO", "doubts": ["Some of these results are doubtful; see the notes after them."], "r²SCAN+rVV10": {"reaction_energy_with_the_by_product_in_the_gas_eV": 0.93}, "notes_on_the_results": {"doubts": ["Its saddle is very loose, or another motion's."]}}]}}, "inhibitor_on_the_clean_surfaces": {"SiO₂": {"cell": "1.45 nm², 101 atoms before the gas, 1×1 k-points and 540 eV", "whole_molecule": {"held_by": "2 hydrogen bonds between its O and the face's H", "shortest_distances_Å": {"its O to the face's H": 1.68}, "bader_charge_of_the_bound_molecule_e": 0.07, "binding_energy_eV": {"r²SCAN+rVV10": -1.42, "rev-vdW-DF2": -1.36, "optB88-vdW": -1.7, "HSE06-D3(BJ)": -1.54, "ωB97M-V": -1.47, "spread": "0.34 eV (24%)"}, "vibrations": "calculated", "desorption": {"log10_prefactor_per_second_at_250_C": 20.5, "log10_rate_constant_per_second": {"r²SCAN+rVV10": [4.8, 7.8, 9.9], "rev-vdW-DF2": [5.6, 8.5, 10.4], "optB88-vdW": [1.5, 5.2, 7.6], "HSE06-D3(BJ)": [3.4, 6.7, 8.9], "ωB97M-V": [4.3, 7.4, 9.5], "spread": [4.1, 3.3, 2.8]}}}, "fastest_reaction_by_r²SCAN+rVV10_at_250_C": {"equation": "O–H* + Si(nPr)(OMe)₃ → O–Si(nPr)(OMe)₂* + MeOH", "sort": "exchange of its OMe with the face's O–H", "lengths_at_its_top_Å": {"O–H, parting": 1.36, "Si–O, parting": 1.78, "H–O, forming": 1.08, "Si–O, forming": 2.09}, "reaction_energy_with_the_by_product_in_the_gas_eV": {"r²SCAN+rVV10": -0.9, "rev-vdW-DF2": -0.85, "optB88-vdW": -1.02, "HSE06-D3(BJ)": -1.0, "ωB97M-V": -0.91, "spread": "0.17 eV (19%)"}, "desorption_barrier_of_the_by_product_eV": {"r²SCAN+rVV10": 0.4, "rev-vdW-DF2": 0.32, "optB88-vdW": 0.43, "HSE06-D3(BJ)": 0.33, "ωB97M-V": 0.39, "spread": "0.11 eV (27%)"}, "vibrations": "calculated", "log10_prefactor_per_second_at_250_C": 12.0}}}, "inhibitor_layers": {"TiSi₂(001)": {"form": "a layer of SiC₅H₁₃O₂ and CH₃O from Si(nPr)(OMe)₃, held by Si–Si and O–Ti bonds (Si(nPr)(OMe)₃ → SiC₅H₁₃O₂* + CH₃O*)", "doubts": ["Some of these results are doubtful; see the notes after them."], "molecules_in_the_cell": 2, "height_Å": 4.7, "bonds_to_the_face_of_its_largest_fragment": {"Si–Si": {"for_each_molecule": 1.0, "mean_Å": 2.3}, "O–Ti": {"for_each_molecule": 1.5, "mean_Å": 2.22}}, "share_of_the_face_hidden_from_above": 0.78, "widest_opening_from_above_Å": 1.9, "widest_opening_with_one_missing_Å": 8.4, "energy_of_adding_the_first_eV": {"r²SCAN+rVV10": -2.63, "rev-vdW-DF2": -2.63, "optB88-vdW": -2.73, "spread": "0.10 eV (4%)"}, "loss_by_heat": {"equation": "C₅H₁₃O₂Si* → C₃H₇* + C₂H₆O₂Si*", "doubts": ["Some of these results are doubtful; see the notes after them."], "reaction_energy_eV": {"r²SCAN+rVV10": 0.93, "rev-vdW-DF2": 0.97, "optB88-vdW": 0.87, "spread": "0.10 eV (11%)"}, "vibrations": "calculated and estimated", "log10_rate_of_crossing_its_top_per_molecule_per_second": {"r²SCAN+rVV10": [-8.9, -4.7, -1.8], "rev-vdW-DF2": [-7.5, -3.6, -0.9], "optB88-vdW": [-8.9, -4.7, -1.8], "spread": [1.4, 1.1, 0.9]}, "notes_on_the_results": {"doubts": ["By r²SCAN+rVV10 at 250 °C its product mostly falls back, so its rate of crossing is an upper limit on its decomposing by this path.", "Bonds other than its own changed too, and the energies include that.", "In C₅H₁₃O₂Si* → C₃H₇* + C₂H₆O₂Si* nothing was followed to the gas. Its products lie where the path ended, which may be far above their lowest places. So the molecule may decompose nearly as fast as it crosses that top.", "Its molecules also rest on the face by a fully bonded N, O or S. Scissions at that atom weren't searched, so the layer may go far sooner than this."]}}, "notes_on_the_results": {"doubts": ["Its first molecule's energy is -2.63 eV in r²SCAN+rVV10, where the separate calculation of its reactions on the clean face gave -2.15, at another site or in another pose or cell."]}}, "SiO₂": {"form": "a layer of SiC₅H₁₃O₂ from Si(nPr)(OMe)₃, held by Si–O bonds, in place of some of the face's H (Si(nPr)(OMe)₃ + H* → SiC₅H₁₃O₂* + CH₄O)", "molecules_in_the_cell": 4, "molecules_per_nm2": 2.8, "height_Å": 4.7, "bonds_to_the_face": {"Si–O": {"for_each_molecule": 1.0, "mean_Å": 1.64}}, "hydrogen_bonds": {"the face's O–H to its O": {"for_each_molecule": 0.2, "mean_Å": 1.66}}, "share_of_the_face_hidden_from_above": 0.97, "widest_opening_from_above_Å": 0.7, "widest_opening_with_one_missing_Å": 4.2, "face's_protons_left_in_the_cell": {"O–H": 2}, "energy_of_adding_the_first_eV": {"r²SCAN+rVV10": -0.97, "rev-vdW-DF2": -0.94, "optB88-vdW": -1.12, "HSE06-D3(BJ)": -1.1, "ωB97M-V": -1.0, "spread": "0.18 eV (19%)"}, "loss_by_heat": {"equation": "C₅H₁₃O₂Si* + H* → C₃H₈ + C₂H₆O₂Si*", "doubts": ["The step C₅H₁₃O₂Si* + H* → C₃H₈ + C₂H₆O₂Si* uses up a cell's 2 remaining acidic H, so by itself it can take at most 2 of its 4 molecules, and only thins the layer.", "Some of these results are doubtful; see the notes after them."], "reaction_energy_with_the_by_product_in_the_gas_eV": {"r²SCAN+rVV10": -0.63, "rev-vdW-DF2": -0.66, "optB88-vdW": -0.49, "HSE06-D3(BJ)": -0.66, "ωB97M-V": -0.55, "spread": "0.17 eV (27%)"}, "vibrations": "calculated", "log10_rate_per_molecule_per_second": {"r²SCAN+rVV10": [-17.2, -11.5, -7.6], "rev-vdW-DF2": [-16.5, -10.9, -7.1], "optB88-vdW": [-17.7, -11.9, -8.0], "HSE06-D3(BJ)": [-17.9, -12.1, -8.1], "ωB97M-V": [-19.4, -13.3, -9.1], "spread": [2.9, 2.0]}, "notes_on_the_results": {"doubts": ["A stretch of its way has no located saddle, and a higher one may lie there.", "The step C₅H₁₃O₃Si* + H* → C₅H₁₄O₃Si uses up a cell's 2 remaining acidic H, so by itself it can take at most 2 of its 4 molecules, and only thins the layer.", "The layer is crowded, in that its weakest molecule gains 0.3 eV less than a lone one in r²SCAN+rVV10. Any one molecule's loss can relieve that, so a fast loss may only thin the layer."]}}, "loss_by_H₂": {"equation": "C₅H₁₃O₂Si* + H₂ → C₅H₁₄O₂Si + H*", "doubts": ["Some of these results are doubtful; see the notes after them."], "reaction_energy_with_the_by_product_in_the_gas_eV": {"r²SCAN+rVV10": 2.1, "rev-vdW-DF2": 1.87, "optB88-vdW": 2.33, "HSE06-D3(BJ)": 1.99, "ωB97M-V": 2.19, "spread": "0.46 eV (22%)"}, "vibrations": "calculated", "log10_rate_per_molecule_per_second": {"r²SCAN+rVV10": [-28.0, -22.1, -18.1], "rev-vdW-DF2": [-27.4, -21.6, -17.6], "optB88-vdW": [-28.2, -22.2, -18.2], "HSE06-D3(BJ)": [-28.0, -22.1, -18.0], "ωB97M-V": [-29.0, -22.9, -18.7], "spread": [1.6, 1.1]}, "notes_on_the_results": {"doubts": ["This is of H₂'s binding. No bound state of the whole molecule was found.", "The layer is crowded, in that its weakest molecule gains 0.3 eV less than a lone one in r²SCAN+rVV10. Any one molecule's loss can relieve that, so a fast loss may only thin the layer."]}}, "notes_on_the_results": {"doubts": ["By r²SCAN+rVV10 this form wouldn't be taken up in 100 s at 100 Pa and then stay for a second, between 100 and 300 °C, so the layer may not form."]}}}, "precursor_on_a_full_layer": {"TiSi₂(001)": {"cell": "1.57 nm², with 148 atoms in the slab and its layer, 2×2 k-points and a cutoff of 540 eV", "not_searched": ["The products of scission of its Ru–tmm bond didn't keep their bonds as DFT relaxed them."], "whole_molecule": {"held_by": "bonding of its O to the face's Ti", "shortest_distances_Å": {"its O to the face's Ti": 2.2}, "height_of_its_Ru_above_the_undisturbed_layer's_highest_heavy_atom_Å": 1.1, "binding_energy_eV": {"r²SCAN+rVV10": -0.74, "rev-vdW-DF2": -0.6, "optB88-vdW": -0.89, "spread": "0.29 eV (39%)"}, "vibrations": "estimated", "desorption": {"log10_prefactor_per_second_at_250_C": 17.8, "log10_rate_constant_per_second": {"r²SCAN+rVV10": [9.7, 11.3, 12.3], "rev-vdW-DF2": [11.3, 12.6, "at once"], "optB88-vdW": [7.8, 9.8, 11.0], "spread": [3.5, 2.8, null]}}}, "other_reactions": [{"equation": "[CH₃O]* + Ru(tmm)(CO)₃ → [CH₃O]Ru(tmm)(CO)₂* + CO, where the inhibitor's group is in square brackets", "doubts": ["Some of these results are doubtful; see the notes after them."], "r²SCAN+rVV10": {"reaction_energy_with_the_by_product_in_the_gas_eV": 1.18}, "notes_on_the_results": {"doubts": ["Its saddle wasn't followed down to the reactants and the products.", "At its path's end the by-product is still bonded to a five-fold atom, so that is only an intermediate, and a higher saddle may follow.", "Other bonds changed too, or an inhibitor was pushed up, and the energies include that."]}}]}, "SiO₂": {"note": "These take the layer as given, though r²SCAN+rVV10 doesn't show it to stay at 150 or 250 or 350 °C.", "cell": "1.45 nm², with 181 atoms in the slab and its layer, 1×1 k-points and a cutoff of 540 eV", "whole_molecule": {"held_by": "no bond or hydrogen bond, going by distances", "shortest_distances_Å": {"its H to an inhibitor's O": 2.31}, "bader_charge_of_the_bound_molecule_e": -0.01, "binding_energy_eV": {"r²SCAN+rVV10": -0.45, "rev-vdW-DF2": -0.4, "optB88-vdW": -0.62, "HSE06-D3(BJ)": -0.46, "ωB97M-V": -0.5, "spread": "0.22 eV (49%)"}, "vibrations": "estimated", "desorption": {"log10_rate_constant_per_second": {"r²SCAN+rVV10": ["at once", "at once", "at once"], "rev-vdW-DF2": ["at once", "at once", "at once"], "optB88-vdW": [11.5, 12.7, "at once"], "HSE06-D3(BJ)": ["at once", "at once", "at once"], "ωB97M-V": [12.9, "at once", "at once"]}}}, "fastest_reaction_by_r²SCAN+rVV10_at_250_C": {"equation": "[C₅H₁₃O₂Si]* + Ru(tmm)(CO)₃ → [C₅H₁₃O₂Si]Ru(tmm)(CO)₂* + CO, where the inhibitor's group is in square brackets", "doubts": ["Some of these results are doubtful; see the notes after them."], "sort": "an attack at a lone pair of the inhibitor's O", "lengths_at_its_top_Å": {"Ru–C, parting": 2.89, "Ru–O, forming": 2.84}, "reaction_energy_with_the_by_product_in_the_gas_eV": {"r²SCAN+rVV10": 1.23, "rev-vdW-DF2": 1.31, "optB88-vdW": 1.04, "HSE06-D3(BJ)": 1.27, "ωB97M-V": 0.89, "spread": "0.42 eV (34%)"}, "desorption_barrier_of_the_by_product_eV": {"r²SCAN+rVV10": 0.12, "rev-vdW-DF2": 0.07, "optB88-vdW": 0.14, "HSE06-D3(BJ)": 0.09, "ωB97M-V": 0.12, "spread": "0.07 eV (58%)"}, "vibrations": "estimated", "log10_prefactor_per_second_at_250_C": 13.0, "notes_on_the_results": {"doubts": ["Its saddle wasn't followed down to the reactants and the products."]}}}}, "precursor_on_a_layer_with_one_molecule_missing": {"TiSi₂(001)": {"cell": "1.57 nm², with 122 atoms in the slab and its layer, 2×2 k-points and a cutoff of 540 eV", "whole_molecule": {"held_by": "bonding of its C to the face's Ti, bonding of its O to the face's Ti, bonding of its C to the face's Si and bonding of its Ru to the face's Si", "shortest_distances_Å": {"its C to the face's Si": 2.0, "its O to the face's Ti": 2.05, "its C to the face's Ti": 2.14}, "height_of_its_Ru_above_the_undisturbed_layer's_highest_heavy_atom_Å": -1.7, "bader_charge_of_the_bound_molecule_e": -2.55, "binding_energy_eV": {"r²SCAN+rVV10": -3.27, "rev-vdW-DF2": -3.09, "optB88-vdW": -3.17, "spread": "0.18 eV (6%)"}, "vibrations": "estimated", "desorption": {"log10_prefactor_per_second_at_250_C": 19.3, "log10_rate_constant_per_second": {"r²SCAN+rVV10": [-18.9, -11.5, -6.6], "rev-vdW-DF2": [-16.7, -9.8, -5.1], "optB88-vdW": [-17.7, -10.6, -5.8], "spread": [2.2, 1.7, 1.5]}}}, "reactions": "No further reaction was searched, since in the learned potential the precursor reacts freely with the face itself. The products of scission of its Ru–tmm bond didn't keep their bonds as DFT relaxed them."}, "SiO₂": {"note": "These take the layer as given, though r²SCAN+rVV10 doesn't show it to stay at 150 or 250 or 350 °C.", "cell": "1.45 nm², with 161 atoms in the slab and its layer, 1×1 k-points and a cutoff of 540 eV", "whole_molecule": {"held_by": "no bond or hydrogen bond, going by distances", "shortest_distances_Å": {"its H to the face's O": 2.3}, "height_of_its_Ru_above_the_undisturbed_layer's_highest_heavy_atom_Å": -0.2, "bader_charge_of_the_bound_molecule_e": -0.01, "binding_energy_eV": {"r²SCAN+rVV10": -0.84, "rev-vdW-DF2": -0.77, "optB88-vdW": -1.09, "HSE06-D3(BJ)": -0.84, "ωB97M-V": -0.88, "spread": "0.32 eV (38%)"}, "vibrations": "estimated", "desorption": {"log10_prefactor_per_second_at_250_C": 17.6, "log10_rate_constant_per_second": {"r²SCAN+rVV10": [8.9, 10.6, 11.7], "rev-vdW-DF2": [9.7, 11.2, 12.2], "optB88-vdW": [6.0, 8.2, 9.7], "HSE06-D3(BJ)": [8.8, 10.5, 11.6], "ωB97M-V": [8.4, 10.2, 11.4], "spread": [3.7, 3.0, 2.5]}}}, "other_reactions": [{"equation": "O–H* + Ru(tmm)(CO)₃ → O–Ru(CO)₃(tmm·H)*", "doubts": ["Some of these results are doubtful; see the notes after them."], "r²SCAN+rVV10": {"reaction_energy_eV": -0.36}, "notes_on_the_results": {"doubts": ["At 250 °C its product mostly falls back.", "Its saddle wasn't followed down to the reactants and the products."]}}, {"equation": "[C₅H₁₃O₂Si]* + Ru(tmm)(CO)₃ → [C₅H₁₃O₂Si]Ru(tmm)(CO)₂* + CO, where the inhibitor's group is in square brackets", "doubts": ["Some of these results are doubtful; see the notes after them."], "r²SCAN+rVV10": {"reaction_energy_with_the_by_product_in_the_gas_eV": 1.01}, "notes_on_the_results": {"doubts": ["Its saddle wasn't followed down to the reactants and the products."]}}]}}, "comparison": {"about": "These are calculated steps on ideal slabs, and no forecast of whether or where a film grows, even where the methods agree. A rule that we built on such steps called 22 of 50 published cases of selective deposition rightly (44%), where always saying “no selectivity” gets 25. What follows comes from the same states as the rates above. The precursor's uptake is how often an empty site gains it for at least a second. Where the bound molecule stays that long, every collision is assumed to count, less any that a calculated saddle before that state turns back. Otherwise it's the collisions times the chance of its likeliest reaction that leaves its central atom there. It has a range where a product can fall back or carry that atom off, or where the whole molecule, if it ignored its neighbours, would fill most sites but leaves within a second, as the further step that uses that state up takes a second or no time. Where r²SCAN+rVV10 has a by-product leave within that second, its calculated exit is the further step, and gives no range. By our own criterion the inhibitor stays where a lone molecule takes the layer's form within 100 s at 100 Pa, and then can't return to the gas within a second. A form that loses an H to a metal, or an acidic one to a bare metallic nitride's N or a metal's adsorbed O (whose hop to the metal is assumed), stays instead unless it's over 0.2 eV uphill in free energy, with that H adsorbed or gone as H₂ at 0.1 Pa, and always where we lack the H's energy. The layer is then taken to be complete, unless heat removes one of its molecules, or takes one over the top of a scission on a metal (other than a β hydrogen's), within a second, which may only thin it, and the precursor then has no rate. Nor has it where a form that wouldn't last crosses such a top, or loses one of two fragments other than H, sooner than it returns to the gas. Otherwise, where no form stays the surface is taken to be clean, though a few molecules may still break there, and where only another form does, whose layer wasn't calculated, the precursor has no rate. A layer is full by our own cut-off on what a further molecule gains, and a missing molecule's site is as it was before the inhibitor came. Further bonds, cross-links and reactions of a molecule's leftover ligands are left out, and only a few sorts of loss were searched. A form that has given off a by-product is assumed not to return, though on a hydroxylated oxide it might, by taking a neighbouring OH's proton.", "the_inhibitor's_fate": {"TiSi₂(001)": {"note": "These leave out a possible way of decomposing, which wasn't searched.", "r²SCAN+rVV10": ["stays", "stays", "stays"], "rev-vdW-DF2": ["stays", "stays", "stays"], "optB88-vdW": ["stays", "stays", "stays"]}, "SiO₂": {"r²SCAN+rVV10": ["reacts too slowly to stay", "reacts too slowly to stay", "reacts too slowly to stay"], "rev-vdW-DF2": ["reacts too slowly to stay", "reacts too slowly to stay", "reacts too slowly to stay"], "optB88-vdW": ["reacts too slowly to stay", "stays", "stays"], "HSE06-D3(BJ)": ["reacts too slowly to stay", "reacts too slowly to stay", "reacts too slowly to stay"], "ωB97M-V": ["reacts too slowly to stay", "reacts too slowly to stay", "reacts too slowly to stay"]}}, "log10_of_the_precursor's_uptake_on_TiSi₂(001)_over_that_on_SiO₂": {"without the inhibitor": {"r²SCAN+rVV10": [7.6, 8.0, "7.0 to 9.6"], "rev-vdW-DF2": [8.5, "7.9 to 9.6", "7.5 to 11.0"], "optB88-vdW": [4.5, "4.7 to 6.4", "4.8 to 8.3"], "spread": [4.0, 3.3, 2.7]}}, "at_250_C": {"the inhibitor": "By r²SCAN+rVV10, on TiSi₂(001) the inhibitor stays, and on SiO₂ it reacts too slowly to stay. On TiSi₂(001) the layer's form lasts only by the energy of its own first molecule, which is lower than that of the product that the reaction's path reached. On TiSi₂(001) the layer may decompose far sooner than calculated, by a scission that wasn't searched. On TiSi₂(001) each of its molecules keeps a reactive group on its Si, whose further reactions are left out. On TiSi₂(001) no rate is given for the layer's loss by H₂. On SiO₂ the inhibitor would react in about 10^3.2 s, so a longer dose or a slightly lower barrier would leave some of it. By optB88-vdW, on SiO₂ it stays.", "without the inhibitor": "By r²SCAN+rVV10, on TiSi₂(001) the precursor binds by 3.0 eV and stays, and is assumed to be taken up at every collision, which is an upper limit, as any barrier on its way in is left out. On SiO₂ the precursor is taken up by reacting (O–H* + Ru(tmm)(CO)₃ → O–Ru(CO)₃(tmm·H)*), at about 10^-4 s⁻¹. Its calculated uptake is at least tenfold faster on TiSi₂(001) by all 3 methods."}}, "run_times": {"about": "Measured hours of all the calculations that this pair draws on, most of which other records share. A card is a GPU.", "programs": ["dft", "dft", "PET-MAD-S 1.6.0", "dft-python", "simple-dftd3 1.7"], "r²SCAN+rVV10": {"core_hours": 2096.87, "card_hours": 0.26}, "rev-vdW-DF2": {"core_hours": 127.9}, "optB88-vdW": {"core_hours": 115.98}, "HSE06-D3(BJ)": {"core_hours": 3.44, "card_hours": 0.26}, "ωB97M-V": {"core_hours": 17.34, "card_hours": 0.55}, "searches, and other runs": {"core_hours": 907.79, "card_hours": 0.23}}}